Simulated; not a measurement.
{"formula": "ScPd14Ga", "space_group": "P4/mmm", "property": "electric field gradients and quadrupole couplings", "method": {"name": "r²SCAN", "program": "our DFT code", "known_error": "In our tests on 74 crystals, 83 quadrupole couplings of various elements lay typically 10% from the measured ones, and within 25% four times in five, though small ones can be far off."}, "notes": ["The gradients are for atoms at rest. Vzz is the tensor's principal value of largest size. A coupling is the size of eQVzz/h, for the isotope's tabulated quadrupole moment Q (Stone, IAEA, INDC(NDS)-0833, 2021). A site's number counts its element's sites in the structure's order."], "caution": "Some of these results are doubtful; see the notes after them.", "structure": {"cell": {"a": 5.556, "c": 7.796}, "sites": [["Sc", "1a", 0, 0, 0], ["Pd", "1b", 0, 0, 0.5], ["Pd", "1d", 0.5, 0.5, 0.5], ["Pd", "2e", 0, 0.5, 0.5], ["Pd", "2f", 0, 0.5, 0], ["Pd", "8r", 0.2517, 0.2517, 0.2463], ["Ga", "1c", 0.5, 0.5, 0]], "relaxed_in": "r²SCAN", "starting_structure": "a calculated one from the Alexandria database"}, "values": {"sites": {"Sc": {"Vzz_1e21_V_per_m2": -0.59, "asymmetry": 0.0, "isotope": "45Sc", "quadrupole_coupling_size_MHz": 3.14, "highest_NQR_line_MHz": 0.673}, "Pd1": {"Vzz_1e21_V_per_m2": -2.41, "asymmetry": 0.0, "isotope": "105Pd", "quadrupole_coupling_size_MHz": 38.4, "highest_NQR_line_MHz": 11.5}, "Pd2": {"Vzz_1e21_V_per_m2": -4.27, "asymmetry": 0.0, "isotope": "105Pd", "quadrupole_coupling_size_MHz": 68.1, "highest_NQR_line_MHz": 20.4}, "Pd3": {"Vzz_1e21_V_per_m2": null}, "Pd4": {"Vzz_1e21_V_per_m2": 5.7, "asymmetry": 0.89, "isotope": "105Pd", "quadrupole_coupling_size_MHz": 90.9, "highest_NQR_line_MHz": 24.5}, "Pd5": {"Vzz_1e21_V_per_m2": 2.32, "asymmetry": 0.87, "isotope": "105Pd", "quadrupole_coupling_size_MHz": 37.0, "highest_NQR_line_MHz": 9.99}, "Ga": {"Vzz_1e21_V_per_m2": -0.97, "asymmetry": 0.0, "Vzz_axis": "along c", "isotope": "69Ga", "quadrupole_coupling_size_MHz": 4.01, "highest_NQR_line_MHz": 2.01}}}, "ground_state": {"method": "r²SCAN", "program": "our DFT code", "energy_above_hull_meV_per_atom": 28, "magnetic_order": "none"}, "notes_on_the_results": {"notes": ["In 10²¹ V/m², Vzz comes out as −0.31 (asymmetry 0.22) at Pd3. That isn't given as a value, since it changes much with the k-points.", "By Löwdin's projections, Ga's p orbital along the axis of Vzz holds 0.73 electrons, and the two across it 0.72 each on average. These counts move charge from anions to cations, so they compare only between sites with like neighbours, and to about 0.03 electron. In our tests an imbalance of under 0.2 electron followed the gradient poorly.", "The gradient at Pd1, Pd2, Pd4 and Pd5 is what is left of large parts that cancel. In our repeats of gradients over 0.3 × 10²¹ V/m² that passed our other checks, our DFT code's and VASP's sizes differed by over a quarter at 3 of 36 sites of Pd and 12 of 55 of Pt.", "At Sc, Pd1, Pd2, Pd4 and Pd5, a coarser mesh of k-points may change the gradient by up to a quarter, or by 0.04 × 10²¹ V/m² where it is small.", "Where the asymmetry is near 1, Vzz's sign and axis say little."]}, "run_times": {"this_property": ["Our DFT code, r²SCAN single point with electric field gradients (16 atoms, 768 k-points): 33 s on 16 vCPUs (Intel Xeon).", "Our DFT code, r²SCAN single point with electric field gradients (16 atoms, 392 k-points): 27 s on 4 vCPUs (AMD EPYC).", "Our DFT code, r²SCAN single point (16 atoms, 864 k-points): 54 s on 16 vCPUs (Intel Xeon).", "Together these used 25 vCPU-minutes."]}}